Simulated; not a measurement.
{"formula": "MgCd4Te5", "space_group": "I-4m2", "property": "point defect", "of": {"defect": "Mg vacancy"}, "method": {"name": "HSE06 supercell at one k-point, with the atoms held where r²SCAN+rVV10 left them after a search in PBEsol, and corrected for its size", "program": "VASP 6.6.1, with our DFT code for the band gap and the permittivities, and pydefect 0.10.1 for the correction", "known_error": "This sort of defect wasn't checked systematically, but donors' levels deeper than 0.1 eV were 0.3 eV from measured ones on average, and anion vacancies' 0.5 eV; it binds localised holes less deeply than our study in r²SCAN, by up to 2 eV in the widest gaps."}, "notes": ["Charges from +4 to −2 were calculated, in a supercell of 50 atoms whose images lie 10.3 Å apart. There, at one mean-value k-point, away from Γ, VASP relaxed 29 defect structures with PBEsol, and then, with r²SCAN+rVV10, the best at each charge that the defect held. A relaxation stops, often at its first step in the second functional, once it is predicted to gain under 4 meV more in the first or 8 meV in the second, and that gain is counted. One that runs out of steps may have up to 50 meV left. The size correction (after Kumagai and Oba) uses a static permittivity of 9.6 to 9.7 by axis.", "At a charge of 0 or above, the vacancy's holes can bond the anions around it in many ways. So further starting structures brought those anions together, or moved one towards the empty site. The most promising new structures, if any, were also relaxed in r²SCAN+rVV10, and count where it finds them clearly lower. A still lower one isn't ruled out.", "The remaining notes are on the crystal's structure and ground state.", "The gap in r²SCAN+rVV10 is typically 20 to 30% too narrow, by our tests.", "With spin–orbit coupling a gap in r²SCAN+rVV10 is usually too narrow, so it needn't be nearer the real one than the gap without."], "caution": "Some of these results are doubtful; see the notes after them.", "values": {"host_band_gap_eV": 1.86, "stable_charges": [2, 0, -2], "further_charges_may_be_stable": true, "transition_levels": [{"charges": "+2/0", "above_valence_band_eV": 0.32, "below_conduction_band_eV": 1.54}, {"charges": "0/-2", "above_valence_band_eV": 0.63, "below_conduction_band_eV": 1.23}]}, "structure": {"cell": {"a": 4.602, "c": 32.477}, "sites": [["Mg", "2a", 0, 0, 0], ["Cd", "4e", 0, 0, 0.1997], ["Cd", "4e", 0, 0, 0.4009], ["Te", "2c", 0, 0.5, 0.25], ["Te", "4f", 0, 0.5, 0.0484], ["Te", "4f", 0, 0.5, 0.6494]], "relaxed_in": "r²SCAN+rVV10", "starting_structure": "a calculated one, made by putting other elements into a structure from the Materials Project or the Crystallography Open Database and relaxing it with the learned potential PET-OMat"}, "ground_state": {"method": "r²SCAN+rVV10", "program": "our DFT code", "energy_above_hull_meV_per_atom": 1, "magnetic_order": "none"}, "notes_on_the_results": {"notes": ["VASP then ran HSE06 on five of the defect's structures and on the perfect cell, with the atoms held. Those are the states that were stable in r²SCAN or might become so, and the hybrid hasn't tested any other charge. The valence-band top is the perfect cell's highest level, moved by r²SCAN's step from its k-point to the true top, and the gap of 1.9 eV is HSE06's by our DFT code. These values leave out spin–orbit coupling, which narrows the ground state's gap by 0.25 eV.", "As the Fermi level rises through the gap, the defect's charge goes from +2 to 0, then −2. (+2/0) lies 0.32 eV above the valence-band top and 1.54 eV below the conduction-band bottom. It takes more than one electron at once, and there the charge +1 lies at most 0.32 eV higher (which is what a free hole adds to the charge of 0), so the size of any negative U isn't known. (0/−2) lies 0.63 eV above the valence-band top and 1.23 eV below the conduction-band bottom. It takes more than one electron at once, but there the charge −1 lies 0.08 eV higher, so near that a negative U isn't shown.", "Counting from the valence-band top, the study from r²SCAN+rVV10's energies, in the same gap, has (+2/0) at 0.19 eV; (0/−1) unsettled at 0.23 eV; (−1/−2) at 0.74 eV. That study's energy at a charge of −1 isn't plain r²SCAN's, whose self-interaction tends to spread a carrier. The trapped hole's energy is taken from its orbital, as calculated in the same structure without that carrier.", "At a charge of −2, its 4 nearest Te (at first 2.79 Å away) move about 0.25 Å inwards. At a charge of 0, its 4 nearest Te (at first 2.79 Å away) move by 0.3 to 0.6 Å inwards, and two Te have formed a bond of 2.86 Å. At a charge of +2, one Te atom nearby moves 3.4 Å, into the empty site, and then has 3 Te at 2.97 Å.", "With self-interaction taken out, the study in r²SCAN traps a hole 0.74 eV from the valence-band top, at a charge of −1. Methods can differ by half an eV or more on such a carrier, even on one structure.", "At a charge of +2 it has in effect become Te on Mg's site beside a vacancy of Te. No barrier to that change was calculated, so a plain vacancy may persist, with other levels. Only the nearest neighbours are listed, so longer bonds may be left out."]}, "run_times": {"this_property": ["Our DFT code, r²SCAN single point, 2 runs (10 atoms): 7 s (25 k-points) and 15 s (128 k-points) on 4 vCPUs (Intel Xeon Platinum 8488C).", "Our DFT code, r²SCAN single point with band energies, 3 runs (10 atoms): from 10 s (25 k-points, bands at 3 k-points) to 24 s (25 k-points, bands at 49 k-points) on 4 vCPUs, summing to 45 s.", "Our DFT code, HSE06 single point (10 atoms, 25 k-points): 37 s on 16 vCPUs (AMD EPYC).", "Our DFT code, r²SCAN DFPT Γ-point phonons, permittivity and Born charges with their ground state (10 atoms, 49 k-points, 200-point k-mesh for the density and further k-points of its own for the field's response): 3.2 min on 4 vCPUs (AMD EPYC 9R45).", "pydefect, finite-size charge corrections, 38 runs: 2 to 6 s each on 4 vCPUs, summing to 1.8 min.", "Its runs, timed or not, include those on the perfect crystal, and the semilocal search for the defect's structures."]}}